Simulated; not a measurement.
{"formula": "Ba4In6O13", "space_group": "Iba2", "property": "Seebeck coefficient against doping and temperature", "of": {"carriers": "electrons"}, "method": {"name": "Boltzmann equation at a constant relaxation time, on HSE06's bands with spin–orbit coupling, as our own script fitted them to its levels and r²SCAN's", "program": "The DFT code and BoltzTraP2 26.3.1", "known_error": "In our tests on 16 doped crystals with gaps under 1 eV in r²SCAN, it missed 66 measured coefficients by 20 μV/K in the median, and nine in ten by under 70. Our checks add no k-points between the lines that a note describes, so a value can occasionally be off by several times what they show, above all where many bands cross near an edge, as in a supercell."}, "notes": ["Each mass is that of one parabolic band with as many electrons and the same conductivity or Seebeck coefficient.", "The values without an axis are for grains of all orientations side by side.", "While one sign of carrier conducts, the coefficient depends on how the relaxation time changes with energy, and not on its length. The second set of values has scattering in proportion to the density of states, which in doped crystals missed measurements by more, nearly always falling short, and sometimes had the wrong sign.", "The highest power factor is sought among the dopings of 10¹⁷ to 10²¹ per cm³ that give the coefficient the carriers' own sign, and leave the Fermi level within 0.5 eV of the gap.", "Doping only moves the Fermi level in the static crystal's bands, which is crude at 10²¹ per cm³. Phonon drag and polarons are left out, and whether the crystal can be so doped or so heated isn't calculated.", "The remaining notes are on the crystal's structure and ground state.", "The gap of an oxide of Zn, Cd, In or tetravalent Sn in r²SCAN is often half the real one."], "caution": "Some of these results are doubtful; see the notes after them.", "structure": {"cell": {"a": 11.88, "b": 21.009, "c": 5.822}, "sites": [["Ba", "8c", 0.1234, 0.3362, 0], ["Ba", "8c", 0.1313, 0.1559, 0.007], ["In", "8c", 0.1061, 0.4523, 0.5023], ["In", "8c", 0.124, 0.2471, 0.5014], ["In", "8c", 0.1284, 0.0368, 0.5635], ["O", "4a", 0, 0, 0.2895], ["O", "8c", 0.0035, 0.2404, 0.7581], ["O", "8c", 0.0774, 0.4545, 0.8696], ["O", "8c", 0.117, 0.3547, 0.4813], ["O", "8c", 0.1322, 0.1319, 0.4981], ["O", "8c", 0.2195, 0.0351, 0.8968], ["O", "8c", 0.2492, 0.2472, 0.2497]], "relaxed_in": "r²SCAN", "starting_structure": "a calculated one from the Materials Project"}, "values": {"net_doping_per_cm3": [1e+18, 1e+19, 1e+20, 1e+21], "seebeck_coefficient_microvolt_per_K": {"300 K": [-337, -153, -43, null], "600 K": [-426, -234, -83, null], "900 K": [-481, -286, -118, null]}, "seebeck_coefficient_with_scattering_by_density_of_states_microvolt_per_K": {"300 K": [-293, -115, -20, null], "600 K": [-376, -185, -44, null], "900 K": [-425, -231, -68, null]}, "seebeck_coefficient_by_axis_microvolt_per_K": {"a": {"300 K": [-337, -154, -43, null], "600 K": [-427, -235, -86, null], "900 K": [-484, -289, -124, null]}, "b": {"300 K": [-336, -152, -40, null], "600 K": [-422, -230, -75, null], "900 K": [-472, -277, -102, null]}, "c": {"300 K": [-338, -154, -45, null], "600 K": [-428, -236, -87, null], "900 K": [-485, -291, -125, null]}}, "conductivity_over_relaxation_time_1e18_per_ohm_m_s": {"300 K": [0.093, 0.92, 7.9, null], "600 K": [0.089, 0.87, 7.7, null], "900 K": [0.083, 0.82, 7.4, null]}, "conductivity_over_relaxation_time_by_axis_1e18_per_ohm_m_s": {"a": {"300 K": [0.093, 0.92, 8.0, null], "600 K": [0.089, 0.88, 7.8, null], "900 K": [0.084, 0.84, 7.6, null]}, "b": {"300 K": [0.089, 0.88, 7.1, null], "600 K": [0.083, 0.82, 6.8, null], "900 K": [0.076, 0.75, 6.3, null]}, "c": {"300 K": [0.097, 0.96, 8.5, null], "600 K": [0.093, 0.92, 8.4, null], "900 K": [0.089, 0.88, 8.2, null]}}, "undoped_seebeck_coefficient_microvolt_per_K": {"900 K": -322}, "undoped_seebeck_coefficient_with_scattering_by_density_of_states_microvolt_per_K": {"900 K": -765}, "undoped_seebeck_coefficient_by_axis_microvolt_per_K": {"a": {"900 K": -161}, "b": {"900 K": -1041}, "c": {"900 K": -114}}, "undoped_conductivity_over_relaxation_time_1e18_per_ohm_m_s": {"900 K": 0.00017}, "undoped_conductivity_over_relaxation_time_by_axis_1e18_per_ohm_m_s": {"a": {"900 K": 0.00019}, "b": {"900 K": 0.0001}, "c": {"900 K": 0.00021}}, "undoped_carriers_of_each_sign_per_cm3": {"900 K": 1300000000000000.0}, "fermi_level_above_the_conduction_band_bottom_eV": {"300 K": [-0.03, 0.05, 0.24, null], "600 K": [-0.13, 0.01, 0.23, null], "900 K": [-0.24, -0.05, 0.21, null]}, "conductivity_mass_in_electron_masses": {"300 K": [0.3, 0.31, 0.36, null], "600 K": [0.32, 0.32, 0.37, null], "900 K": [0.34, 0.34, 0.38, null]}, "seebeck_mass_in_electron_masses": {"300 K": [0.29, 0.29, 0.31, null], "600 K": [0.3, 0.3, 0.31, null], "900 K": [0.3, 0.3, 0.32, null]}, "highest_power_factor_over_relaxation_time_1e10_W_per_m_K2_s": {"300 K": 2.2, "600 K": 5.9, "900 K": 10}, "doping_at_that_power_factor_per_cm3": {"300 K": 1e+19, "600 K": 4e+19, "900 K": 7e+19}, "seebeck_coefficient_at_that_power_factor_microvolt_per_K": {"300 K": -138, "600 K": -138, "900 K": -139}, "gap_of_these_bands_eV": 1.65}, "ground_state": {"method": "r²SCAN", "program": "dft", "energy_above_hull_meV_per_atom": 32, "magnetic_order": "none"}, "notes_on_the_results": {"notes": ["The bands are r²SCAN's, corrected by a fit to HSE06's own levels at 34 k-points. Near the edges the fit misses a point that is left out of it by about 1 meV, on average.", "The bands have a gap of 1.65 eV, against a gap of 0.88 eV in r²SCAN with spin–orbit coupling.", "Within 0.3 eV of their bottom, the conduction bands have minima at Γ (one valley).", "The sums count the calculated bands' states within 1.2 eV of the band edges, with BoltzTraP2's limit on the Fermi function's argument (fd._FD_XMAX) set to 60. For the second set, our script finds the mean squared velocity at each energy in bins of 0.005 meV, on up to eight randomly shifted k-meshes.", "BoltzTraP2 interpolated the bands from 293 k-points that symmetry leaves distinct, and misses further points near the edges by about 1 meV. The crystal's lattice planes lie up to 10.5 Å apart, so each k-point near a band edge was put on a line of 16 across the zone, at right angles to those planes. As a check, the sums were repeated with lines of half as many, and with a Fourier series that is smoother from one line to the next, each time with other random shifts. That changes the given tables of Seebeck coefficients and conductivities by 1% or less, with a coefficient's size taken as at least 86 μV/K and at most 500.", "The undoped values hang on the gap, and the coefficient above all on the assumption that electrons and holes have the same relaxation time. At 900 K they hold only for a perfect crystal, since a real one's defects can outnumber so few carriers. At 300 and 600 K so few carriers cross the gap that they aren't given.", "A null Seebeck coefficient at one doping is where the Fermi level would lie over 0.5 eV beyond the gap, which wasn't calculated."]}, "run_times": {"this_property": ["r²SCAN+SOC single point with band energies, 6 runs (46 atoms, 45 k-points): from 70 s (bands at 4 k-points) to 3.6 min (bands at 32 k-points) on 16 vCPUs, summing to 16 min.", "Gaussian-process model of a hybrid's correction to the bands, 3 runs: 1 to 2 s each on 4 vCPUs, summing to 5 s.", "HSE06+SOC single point with band energies, 5 runs (46 atoms, 9 k-points, bands at 6 k-points, light settings): 25 to 36 min each on 8 vCPUs (AMD EPYC), summing to 2.6 h.", "r²SCAN+SOC single point with band energies, 5 runs (46 atoms, 45 k-points): from 4.4 min to 10 min (both of those: bands at 36 k-points) on 16 vCPUs (Intel Xeon), summing to 35 min.", "BoltzTraP2, band interpolation and Boltzmann transport, 3 runs (46 atoms, 18 bands): from 12 s to 17 s (both of those: 293 irreducible k-points) on 4 vCPUs (AMD EPYC), summing to 42 s.", "BoltzTraP2, band interpolation and search for valleys (46 atoms, 18 bands, 120 irreducible k-points): 4 s on 4 vCPUs (AMD EPYC).", "Together these used 34 vCPU-hours."]}}